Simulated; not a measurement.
{"formula": "Ta2Ru5SnB2", "space_group": "P4/mbm", "property": "orbital make-up of the electronic states", "method": {"name": "r²SCAN, with Löwdin's projections of the states", "program": "our DFT code", "known_error": "In our tests on 61 crystals, our DFT code and VASP agreed within 0.05 eV on a centre and 1 point on a share nine times in ten, but another choice of orbitals often changes a share by 10 to 60% of itself, and typically moves a centre by 0.1 eV, or by 0.3 for an early metal's d and 0.7 for a metal's p."}, "notes": ["Our DFT code projects the states on free atoms' orbitals, made orthogonal by Löwdin's method, and our own script averages over energy, so counts and shares are approximate.", "A shell's centre is the mean energy of the middle 80% of its filled states, over all its element's atoms, and its marks are the means around their 10% and 90% points. Its count includes its share of the bonds, so a formally empty shell has one too.", "Energies are from the Fermi level, and states are counted down to −12 eV, or −17 for Ta 5d, Sn 5s, Sn 5p and B 2p. A shell may have gaps between its marks, so its centre is a mean and needn't be a level. Weight in a distant band can pull a mark far out, and the centre too.", "Densities of states are of both spins, and are converged to about 5%, except beside narrow peaks and in dips. Those at the Fermi level are averaged over about 0.1 eV, so beside a steep edge they take in its tail.", "The rest of the states lies in shells that aren't named, such as most elements' outer s, or in no orbital, as between the atoms. Most metals' empty p shells aren't projected on, so their neighbours' counts and shares take in part of that weight.", "These states are calculated without spin–orbit coupling, which would split Sn 5p and Ta 5d."], "values": {"filled_shells": {"Ta 5d": {"electrons_per_atom": 3.7, "centre_eV": -3.01, "lower_mark_eV": -5.9, "upper_mark_eV": -0.8}, "Ru 4d": {"electrons_per_atom": 7.3, "centre_eV": -3.09, "lower_mark_eV": -6.0, "upper_mark_eV": -1.0}, "Sn 5s": {"electrons_per_atom": 1.1, "centre_eV": -9.07, "lower_mark_eV": -11.0, "upper_mark_eV": -5.3}, "Sn 5p": {"electrons_per_atom": 2.6, "centre_eV": -4.43, "lower_mark_eV": -7.6, "upper_mark_eV": -1.8}, "B 2p": {"electrons_per_atom": 2.4, "centre_eV": -4.68, "lower_mark_eV": -6.6, "upper_mark_eV": -1.8}}, "states_at_the_fermi_level_per_eV_per_atom": 0.29, "mean_states_per_eV_per_atom_in_ranges_from_the_fermi_level": {"−1.5 to 0 eV": 0.67, "−0.3 to 0 eV": 0.28, "0 to 0.3 eV": 0.27, "0 to 1.5 eV": 0.54}, "shares_at_the_fermi_level_percent": {"Ru 4d": 48, "Ta 5d": 36, "B 2p": 5, "Sn 5p": 2, "the rest": 8}, "states_at_the_fermi_level_per_eV_per_atom_of_its_element": {"Ta 5d": 0.52, "Ru 4d": 0.28, "Sn 5s": 0.008, "Sn 5p": 0.056, "B 2p": 0.079}}, "structure": {"cell": {"a": 9.397, "c": 3.015}, "sites": [["Ta", "4g", 0.1764, 0.6764, 0], ["Ru", "2c", 0, 0.5, 0.5], ["Ru", "8j", 0.0712, 0.2209, 0.5], ["Sn", "2a", 0, 0, 0], ["B", "4g", 0.378, 0.878, 0]], "relaxed_in": "r²SCAN", "starting_structure": "a calculated one from the Alexandria database"}, "ground_state": {"method": "r²SCAN", "program": "our DFT code", "energy_above_hull_meV_per_atom": 0, "magnetic_order": "none"}, "notes_on_the_results": {"notes": ["Within 1.5 eV of the Fermi level the density of states, per eV and atom and averaged over about 0.1 eV, is highest (1.39) at +1.35 eV. Within 1.5 eV of the Fermi level it is lowest (0.11) at +0.60 eV."]}, "run_times": {"this_property": ["Our DFT code, r²SCAN single point with density of states (20 atoms, 192 k-points, 1,078-point k-mesh for the density of states): 69 s on 16 vCPUs (Intel Xeon)."]}}